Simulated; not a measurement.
{"formula": "Y6Ni2Cu", "space_group": "Immm", "property": "orbital make-up of the electronic states", "method": {"name": "r²SCAN, with Löwdin's projections of the states", "program": "our DFT code", "known_error": "In our tests on 61 crystals, our DFT code and VASP agreed within 0.05 eV on a centre and 1 point on a share nine times in ten, but another choice of orbitals often changes a share by 10 to 60% of itself, and typically moves a centre by 0.1 eV, or by 0.3 for an early metal's d and 0.7 for a metal's p."}, "notes": ["Our DFT code projects the states on free atoms' orbitals, made orthogonal by Löwdin's method, and our own script averages over energy, so counts and shares are approximate.", "A shell's centre is the mean energy of the middle 80% of its filled states, over all its element's atoms, and its marks are the means around their 10% and 90% points. Its count includes its share of the bonds, so a formally empty shell has one too.", "Energies are from the Fermi level, and states are counted down to −12 eV, or −17 for Y 4d. A shell may have gaps between its marks, so its centre is a mean and needn't be a level. Weight in a distant band can pull a mark far out, and the centre too.", "Densities of states are of both spins, and are converged to about 5%, except beside narrow peaks and in dips. Those at the Fermi level are averaged over about 0.1 eV, so beside a steep edge they take in its tail.", "The rest of the states lies in shells that aren't named, such as most elements' outer s, or in no orbital, as between the atoms. Most metals' empty p shells aren't projected on, so their neighbours' counts and shares take in part of that weight.", "The d shell of Y is wide enough to take in part of the neighbours' states, so its weight in the filled states and at the Fermi level can be too high."], "values": {"filled_shells": {"Y 4d": {"electrons_per_atom": 2.1, "centre_eV": -1.46, "lower_mark_eV": -3.2, "upper_mark_eV": -0.2}, "Ni 3d": {"electrons_per_atom": 8.9, "centre_eV": -2.08, "lower_mark_eV": -2.8, "upper_mark_eV": -1.3}, "Cu 3d": {"electrons_per_atom": 9.7, "centre_eV": -2.92, "lower_mark_eV": -3.2, "upper_mark_eV": -2.5}}, "states_at_the_fermi_level_per_eV_per_atom": 0.87, "mean_states_per_eV_per_atom_in_ranges_from_the_fermi_level": {"−1.5 to 0 eV": 0.85, "−0.3 to 0 eV": 0.95, "0 to 0.3 eV": 0.93, "0 to 1.5 eV": 1.11}, "shares_at_the_fermi_level_percent": {"Y 4d": 71, "Ni 3d": 7, "Cu 3d": 1, "the rest": 21}, "states_at_the_fermi_level_per_eV_per_atom_of_its_element": {"Y 4d": 0.92, "Ni 3d": 0.27, "Cu 3d": 0.11}}, "structure": {"cell": {"a": 9.378, "b": 9.558, "c": 9.729}, "sites": [["Y", "8l", 0, 0.3133, 0.2432], ["Y", "8m", 0.1903, 0, 0.1722], ["Y", "8n", 0.2738, 0.3238, 0], ["Ni", "4g", 0, 0.1572, 0], ["Ni", "4i", 0, 0, 0.3835], ["Cu", "2b", 0, 0.5, 0.5], ["Cu", "2d", 0.5, 0, 0.5]], "relaxed_in": "r²SCAN", "starting_structure": "a calculated one from the Alexandria database"}, "ground_state": {"method": "r²SCAN", "program": "our DFT code", "energy_above_hull_meV_per_atom": 33, "magnetic_order": "none"}, "notes_on_the_results": {"notes": ["Within 1.5 eV of the Fermi level the density of states, per eV and atom and averaged over about 0.1 eV, is highest (1.51) at +1.25 eV. Within 1.5 eV of the Fermi level it is lowest (0.54) at −1.15 eV."]}, "run_times": {"this_property": ["Our DFT code, r²SCAN single point with density of states (18 atoms, 6×6×6 k-mesh, 10×10×10 k-mesh for the density of states): 97 s on 16 vCPUs (AMD EPYC)."]}}